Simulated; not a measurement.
{"formula": "KZn4(PO4)3", "space_group": "Pccn", "property": "band gap", "method": {"name": "HSE06, without phonons or spin–orbit coupling, but for the values that name the coupling", "program": "dft", "known_error": "In our tests on crystals other than halides to which it gave 4 to 6 eV, HSE06 missed 14 measured band gaps by 0.4 eV on average, nearly always too narrow, and 28 edges of absorption by as much, either way."}, "notes": ["Coordinates of k are in the reciprocal axes of the conventional cell."], "structure": {"cell": {"a": 8.166, "b": 13.817, "c": 9.625}, "sites": [["K", "4c", 0.25, 0.25, 0.1915], ["Zn", "8e", 0.0868, 0.6454, 0.4967], ["Zn", "8e", 0.1056, 0.5509, 0.1922], ["P", "4d", 0.25, 0.75, 0.2538], ["P", "8e", 0.2449, 0.0657, 0.4335], ["O", "8e", 0.0968, 0.7378, 0.3428], ["O", "8e", 0.1181, 0.0876, 0.3212], ["O", "8e", 0.1322, 0.1498, 0.9358], ["O", "8e", 0.1593, 0.5293, 0.3919], ["O", "8e", 0.1674, 0.0528, 0.5758], ["O", "8e", 0.2362, 0.6601, 0.6555]], "relaxed_in": "r²SCAN", "starting_structure": "a measured one from the Crystallography Open Database"}, "values": {"band_gap_eV": 5.56, "gap_type": "direct", "valence_top_at": "Γ", "conduction_bottom_at": "Γ", "least_direct_gap_eV": 5.56, "band_gap_with_spin_orbit_eV": 5.56}, "ground_state": {"method": "r²SCAN", "program": "dft", "energy_above_hull_meV_per_atom": 0, "band_gap_eV": 4.24, "magnetic_order": "none"}, "notes_on_the_results": {"notes": ["The valence bands are as high at a point near k = (0.27, 0, 0), to within 0.01 eV.", "Spin–orbit coupling doesn't change the gap in r²SCAN on this structure, and so is taken not to change HSE06's."]}, "run_times": {"this_property": ["HSE06 single point with band energies (80 atoms, 4 k-points, bands at 7 k-points): 2.8 min on 32 vCPUs (Intel Xeon).", "r²SCAN+SOC single point with band energies (80 atoms, 12 k-points, with a search for the band edges over many further k-points): 1.8 min on 16 vCPUs (Intel Xeon).", "Together these used 2.0 vCPU-hours.", "Of these, the runs added for a study of the band edges with spin–orbit coupling (methods run: r²SCAN+SOC) used 29 vCPU-minutes.", "A calculation may also rest on runs that weren't added for it."]}}